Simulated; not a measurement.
{"formula": "Zr3Co3Ge3H2", "space_group": "P-62m", "property": "orbital make-up of the electronic states", "method": {"name": "r²SCAN, with Löwdin's projections of the states", "program": "our DFT code", "known_error": "In our tests on 61 crystals, our DFT code and VASP agreed within 0.05 eV on a centre and 1 point on a share nine times in ten, but another choice of orbitals often changes a share by 10 to 60% of itself, and typically moves a centre by 0.1 eV, or by 0.3 for an early metal's d and 0.7 for a metal's p."}, "notes": ["Our DFT code projects the states on free atoms' orbitals, made orthogonal by Löwdin's method, and our own script averages over energy, so counts and shares are approximate.", "A shell's centre is the mean energy of the middle 80% of its filled states, over all its element's atoms, and its marks are the means around their 10% and 90% points. Its count includes its share of the bonds, so a formally empty shell has one too.", "Energies are from the Fermi level, and states are counted down to −12 eV, or −17 for Zr 4d, Ge 4s and Ge 4p. A shell may have gaps between its marks, so its centre is a mean and needn't be a level. Weight in a distant band can pull a mark far out, and the centre too.", "Densities of states are of both spins, and are converged to about 5%, except beside narrow peaks and in dips. Those at the Fermi level are averaged over about 0.1 eV, so beside a steep edge they take in its tail.", "The rest of the states lies in shells that aren't named, such as most elements' outer s, or in no orbital, as between the atoms. Most metals' empty p shells aren't projected on, so their neighbours' counts and shares take in part of that weight."], "caution": "The crystal's structure or ground state is in some doubt; see the notes after the results.", "values": {"filled_shells": {"Zr 4d": {"electrons_per_atom": 3.1, "centre_eV": -3.21, "lower_mark_eV": -7.8, "upper_mark_eV": -0.8}, "Co 3d": {"electrons_per_atom": 7.9, "centre_eV": -2.09, "lower_mark_eV": -3.8, "upper_mark_eV": -1.0}, "Ge 4s": {"electrons_per_atom": 1.4, "centre_eV": -9.5, "lower_mark_eV": -11.1, "upper_mark_eV": -5.8}, "Ge 4p": {"electrons_per_atom": 3.0, "centre_eV": -3.62, "lower_mark_eV": -6.2, "upper_mark_eV": -1.1}, "H 1s": {"electrons_per_atom": 1.1, "centre_eV": -7.42, "lower_mark_eV": -8.7, "upper_mark_eV": -4.5}}, "states_at_the_fermi_level_per_eV_per_atom": 0.43, "mean_states_per_eV_per_atom_in_ranges_from_the_fermi_level": {"−1.5 to 0 eV": 0.6, "−0.3 to 0 eV": 0.29, "0 to 0.3 eV": 0.24, "0 to 1.5 eV": 0.48}, "shares_at_the_fermi_level_percent": {"Co 3d": 53, "Zr 4d": 28, "Ge 4p": 10, "H 1s": 2, "Ge 4s": 1, "the rest": 6}, "states_at_the_fermi_level_per_eV_per_atom_of_its_element": {"Zr 4d": 0.44, "Co 3d": 0.85, "Ge 4s": 0.019, "Ge 4p": 0.15, "H 1s": 0.049}}, "structure": {"cell": {"a": 6.719, "c": 3.623}, "sites": [["Zr", "3f", 0.3895, 0, 0], ["Co", "1a", 0, 0, 0], ["Co", "2d", "1/3", "2/3", 0.5], ["Ge", "3g", 0.7359, 0, 0.5], ["H", "2c", "1/3", "2/3", 0]], "relaxed_in": "r²SCAN", "starting_structure": "a calculated one, made by putting other elements into a structure from the Materials Project or the Crystallography Open Database and relaxing it with the learned potential PET-OMat"}, "ground_state": {"method": "r²SCAN", "program": "our DFT code", "energy_above_hull_meV_per_atom": 14, "magnetic_order": "antiferromagnetic"}, "notes_on_the_results": {"notes": ["Within 1.5 eV of the Fermi level the density of states, per eV and atom and averaged over about 0.1 eV, is highest (1.53) at the lower end of that range. Within 1.5 eV of the Fermi level it is lowest (0.10) at +0.30 eV.", "The remaining notes are on the crystal's structure and ground state.", "DFT often gives a metal weak moments that the real one lacks, so this one's may not be real."]}, "run_times": {"this_property": ["Our DFT code, r²SCAN single point with density of states (22 atoms, 180 k-points, 1,089-point k-mesh for the density of states, spin-polarised): 2.9 min on 16 vCPUs (Intel Xeon)."]}}